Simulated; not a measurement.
{"formula": "K2Mg(CO3)2", "space_group": "R-3m", "property": "relaxed structure and formation energy", "method": {"name": "r²SCAN", "program": "dft", "known_error": "On oxides and halides in our tests, it missed measured formation enthalpies by 0.07 eV per atom and volumes by 1% on average. Its competing phases and elements may have used any of our builds. Put on one zero, their energies agreed within 0.13 meV per atom in nine of ten, but about one magnetic run in fifty ended in another state."}, "notes": ["A learned potential took the relaxation's first steps, and DFT finished it. No distortion of lower symmetry was looked for, except any that an order of spins or orbitals brings, so the crystal may be unstable against one.", "The hull is built from a list of measured and predicted phases of these elements, in the same method. Most of those were relaxed by a learned potential and then loosely by DFT, which in a few left the potential's cell as it was.", "The formation energy is relative to bcc K, hcp Mg, graphite and O₂ molecules.", "The gap in r²SCAN is typically 20 to 30% too narrow, by our tests."], "structure": {"cell": {"a": 5.154, "c": 17.184}, "sites": [["K", "6c", 0, 0, 0.2103], ["Mg", "3a", 0, 0, 0], ["C", "6c", 0, 0, 0.404], ["O", "18h", 0.1443, 0.8557, 0.5947]], "relaxed_in": "r²SCAN", "before_relaxation": {"source": "a calculated one from the Materials Project", "space_group": "R-3m", "cell": {"a": 5.16, "c": 17.102}, "sites": [["K", "6c", 0, 0, 0.2105], ["Mg", "3a", 0, 0, 0], ["C", "6c", 0, 0, 0.4041], ["O", "18h", 0.1446, 0.8554, 0.5947]]}}, "values": {"formation_energy_eV_per_atom": -2.061, "energy_above_hull_meV_per_atom": 0, "cohesive_energy_eV_per_atom": 5.3, "band_gap_eV": 4.9, "gap_is_direct": true, "least_direct_gap_eV": 4.9, "density_g_per_cm3": 2.8, "volume_Å3_per_atom": 11.98, "magnetic_order": "none", "dimensions_of_bonding": 3, "is_polar": false, "nearest_neighbours_Å": {"C–O": 1.29, "Mg–O": 2.09, "K–O": 2.73}, "neighbours": {"K": "9 O (6 at 2.73 and 3 at 2.91 Å), 4 C (3 at 3.11 and 1 at 3.33 Å) and 3 K at 3.33 Å [3 more C at 3.82 Å]", "Mg": "6 O at 2.09 Å [MgO₆ octahedron]", "C": "3 O at 1.29 Å and 4 K (3 at 3.11 and 1 at 3.33 Å)", "O": "1 C at 1.29 Å, 1 Mg at 2.09 Å and 3 K (2 at 2.73 and 1 at 2.91 Å)"}, "shortest_distances_of_other_pairs_Å": {"K–Mg": 3.61}, "lowest_mixture_of_other_formulas": [{"formula": "K2CO3", "space_group": "P2_1/c", "share_of_atoms": 0.545, "formation_energy_eV_per_atom": -1.914, "structure_is_from": "the Materials Project"}, {"formula": "MgCO3", "space_group": "R-3c", "share_of_atoms": 0.455, "formation_energy_eV_per_atom": -2.211, "structure_is_from": "the Materials Project"}], "energy_above_that_mixture_meV_per_atom": -12}, "measured": ["The measured bulk modulus is 57 GPa, at room temperature, by x-ray diffraction under pressure, on a single crystal (Golubkova et al., 2015).", "Measured: density 2.671 g/cm³ (single crystal)."], "notes_on_the_results": {"notes": ["Through its 6 O, Mg shares corners with 6 C. Through its 3 O, C shares corners with 3 Mg. That count leaves out K.", "Another structure of this formula, one from the Materials Project in space group C2/m, is level with the crystal, and has nearly the same volume.", "The relaxed crystal is itself among the listed phases, one from the Materials Project, and the Materials Project or the COD lists a sample in its space group.", "No moments survive from a start with parallel spins.", "The band gap is direct, at Γ."]}, "run_times": {"relaxation_and_ground_state": ["r²SCAN single point, 2 runs (11 atoms): 8 s (108 k-points, spin-polarised) and 8 s (320 k-points) on 4 vCPUs (AMD EPYC).", "r²SCAN relaxation (11 atoms, 108 k-points, 6 steps): 8 s on 4 vCPUs (AMD EPYC).", "r²SCAN single point with band energies, 2 runs (11 atoms, 108 k-points): 5 s (bands at 3 k-points) and 9 s (bands at 65 k-points) on 4 vCPUs (AMD EPYC).", "Together these used 2.5 vCPU-minutes."]}}